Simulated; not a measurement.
{"formula": "Zr8C3As2N3", "space_group": "P-3m1", "property": "plasma frequency and Fermi velocity", "method": {"name": "r²SCAN", "program": "The DFT code and BoltzTraP2 26.3.1", "known_error": "In our tests on 28 metals, its plasma frequencies missed the measured ones by 13% in the median and were mostly too high, most of all in the magnets Fe and FeSn, at 1.7 and 2.6 times the measured."}, "notes": ["BoltzTraP2 interpolated the bands from 800 irreducible k-points. The sums over the Fermi surface are at 300 K, without spin–orbit coupling. The plasma frequency is Drude's, unscreened. All electrons are taken to have one mean free path λ, which isn't calculated. Correlations that make electrons heavier are left out."], "values": {"plasma_frequency_eV": 2.84, "rms_fermi_velocity_1e5_m_per_s": 4.61, "resistivity_times_mean_free_path_1e-16_ohm_m2": 29.3, "lowest_plasma_frequency_eV": 1.44, "highest_plasma_frequency_eV": 3.33, "resistivity_times_mean_free_path_along_best_axis_1e-16_ohm_m2": 21.6, "resistivity_times_mean_free_path_along_worst_axis_1e-16_ohm_m2": 102}, "structure": {"cell": {"a": 3.377, "c": 23.161}, "sites": [["Zr", "2c", 0, 0, 0.17], ["Zr", "2c", 0, 0, 0.336], ["Zr", "2d", "1/3", "2/3", 0.0566], ["Zr", "2d", "1/3", "2/3", 0.4429], ["C", "1a", 0, 0, 0], ["C", "2d", "1/3", "2/3", 0.8811], ["As", "2d", "1/3", "2/3", 0.2542], ["N", "1b", 0, 0, 0.5], ["N", "2d", "1/3", "2/3", 0.6104]], "relaxed_in": "r²SCAN", "starting_structure": "a calculated one from the Open Quantum Materials Database"}, "ground_state": {"method": "r²SCAN", "program": "dft", "energy_above_hull_meV_per_atom": 97, "magnetic_order": "none"}, "notes_on_the_results": {"notes": ["The plasma frequency is 3.33 eV in the ab plane and 1.44 along c, with a root mean square of 2.84. On their own k-mesh, these sums have 0.21 states per eV and atom at the Fermi level.", "The resistivity times λ is 21.6 × 10⁻¹⁶ Ω m² in the ab plane and 102 along c, with a harmonic mean of 29.3."]}, "run_times": {"this_property": ["r²SCAN single point with band energies, 7 runs (16 atoms, 288 k-points): from 7 s (bands at 110 k-points) to 57 s (bands at 320 k-points) on 16 vCPUs, summing to 3.8 min.", "BoltzTraP2, band interpolation and Boltzmann transport, 4 runs (16 atoms, 8 bands): from 5 s (286 irreducible k-points) to 10 s (800 irreducible k-points) on 4 vCPUs (AMD EPYC), summing to 27 s.", "Together these used 62 vCPU-minutes."]}}